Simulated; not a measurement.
{"formula": "CoInF5", "space_group": "C2/c", "property": "magnetic ground state among collinear orders", "method": {"name": "r²SCAN+U (U = 2.3 eV on Co)", "program": "dft", "known_error": "On oxides and halides with a U in our tests, it told rightly whether a magnet has a net moment or is an antiferromagnet in 158 of 184, missed measured ordered moments by 0.3 μB on average, and gave an order to 10 of 11 that really have none. Its competing phases and elements may have used one too. Put on one zero, their energies agreed within 0.13 meV per atom in nine of ten, but about one magnetic run in fifty ended in another state."}, "notes": ["The moments are spins alone, and a site's is that within a sphere whose radius is about 0.4 of its atom's shortest bond.", "In our tests on five chlorides and bromides, the gap in r²SCAN with a U was up to 1.5 eV too narrow. We have tested no fluoride, whose gap may be several eV too narrow."], "caution": "Some of these results are doubtful; see the notes after them.", "values": {"magnetic_order": "antiferromagnetic", "kind_of_order_is_decided_in_this_method": true, "net_moment_μB_per_formula_unit": 0.0, "site_moments_μB": {"Co": [2.63, -2.63]}, "list_of_orders": [{"order": "the ground state's order (spins opposed in all of the Co–Co pairs at 3.65 Å and half at 5.45 Å)", "energy_meV_per_magnetic_atom": -6.5}, {"order": "spins opposed in all of the Co–Co pairs at 3.65 Å and all at 5.45 Å", "energy_meV_per_magnetic_atom": -6.5}, {"order": "spins opposed in all of the Co–Co pairs at 3.65 Å and none at 5.45 Å", "energy_meV_per_magnetic_atom": -6.3}, {"order": "spins opposed in half of the Co–Co pairs at 3.65 Å and all at 5.45 Å", "energy_meV_per_magnetic_atom": -3.7}, {"order": "parallel spins", "energy_meV_per_magnetic_atom": 0}]}, "structure": {"cell": {"a": 8.71, "b": 6.543, "c": 7.299, "beta": 113.6}, "sites": [["Co", "4a", 0, 0, 0], ["In", "4e", 0, 0.4513, 0.25], ["F", "4e", 0, 0.1237, 0.25], ["F", "8f", 0.015, 0.3152, 0.9618], ["F", "8f", 0.2469, 0.0408, 0.6348]], "relaxed_in": "r²SCAN+U (U = 2.3 eV on Co)", "starting_structure": "a calculated one from the Alexandria database"}, "ground_state": {"method": "r²SCAN+U", "program": "dft", "energy_above_hull_meV_per_atom": 32}, "notes_on_the_results": {"notes": ["By their coarse meshes of k-points, the list's energies can be several meV off.", "Spins are opposed in all of the Co–Co pairs at 3.65 Å. The spins form alternating (1 1 −2) layers, 3.2 Å apart.", "This is the lowest state found from ten collinear starts. The list's distances and energies, per Co, are from rougher runs with fewer k-points, on the structure relaxed from parallel spins. With the full k-points, and relaxed only where that promised a gain, this state lies 6.5 meV per Co below parallel spins. Relaxing this order promised next to no gain, so its structure is the one to which the parallel start relaxed. The list leaves out further states, from −3.6 up.", "The electrons with a U may settle in several states, and this is the lowest that a search found in this cell."]}}